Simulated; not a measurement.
{"formula": "BaSr5O6", "space_group": "C2/m", "property": "surface energy and band edges", "of": {"face": "(1 3 1)", "termination": "BaSr5O6, with BaSr5O6 at 2.61 Å beneath it as cut"}, "method": {"name": "r²SCAN on a slab, with HSE06 for the band edges that are marked so", "program": "dft", "known_error": "In our tests on ten faces, ionisation energies were on average 0.4 eV off in HSE06 and 0.8 in r²SCAN, and up to 1.1 and 1.7 too low (MgO), and seven faces' affinities 0.3 and 0.4 eV off on average, and up to 0.9 and 1.2; the surface energy is untested."}, "notes": ["The band edges are the crystal's own, and leave out the face's states in the gap.", "The cut breaks 12.2 Sr–O (2.53 to 2.64 Å) and 2.4 Ba–O (2.69 Å) bonds per nm², for the two new faces together.", "The slab is bare and stoichiometric. A learned potential (PET-OMat) chose its cut and starting positions, from which r²SCAN relaxed it, with its middle held. A reconstruction may have been missed.", "The remaining notes are on the crystal's structure and ground state.", "The gap in r²SCAN is typically 20 to 30% too narrow, by our tests."], "caution": "Some of these results are doubtful; see the notes after them.", "structure": {"cell": {"a": 6.405, "b": 11.094, "c": 6.397, "beta": 109.5}, "sites": [["Ba", "2a", 0, 0, 0], ["Sr", "2d", 0, 0.5, 0.5], ["Sr", "4g", 0, 0.3335, 0], ["Sr", "4h", 0, 0.1682, 0.5], ["O", "4i", 0.2595, 0, 0.7438], ["O", "8j", 0.2426, 0.3275, 0.7458]], "relaxed_in": "r²SCAN", "starting_structure": "a calculated one from the Alexandria database", "slab": {"atoms": 72, "thickness_A": 15.7, "surface_cell": {"a": 8.26, "b": 10.45, "gamma": 108.4}}}, "values": {"surface_energy_J_per_m2": 0.57, "ionisation_energy_eV": 3.79, "electron_affinity_eV": 0.35, "ionisation_energy_hse06_eV": 4.42, "electron_affinity_hse06_eV": -0.02, "gap_at_face_eV": 2.87, "filled_surface_states_above_valence_top_eV": 0.2, "empty_surface_states_below_conduction_bottom_eV": 0.37, "tensile_surface_stress_averaged_over_directions_N_per_m": 1.7, "outer_atoms_move_out_from_slab_middle_A": {"O": -0.1, "Sr": -0.06, "Ba": 0.16}}, "ground_state": {"method": "r²SCAN", "program": "dft", "energy_above_hull_meV_per_atom": 16, "magnetic_order": "none"}, "notes_on_the_results": {"notes": ["The lowest of the face's empty states lies only 0.73 eV under the vacuum level, and so may reach well outside the face."]}, "run_times": {"this_property": ["The learned potential PET-OMat, first guess at the structure, which DFT may not use (12 atoms): 8 s on 4 vCPUs (AMD EPYC).", "The learned potential PET-OMat, screening and relaxations of candidate slabs, 3 runs (at most 128 atoms): from 50 s (1 face) to 3.4 min (17 faces) on 16 vCPUs (AMD EPYC), summing to 5.2 min.", "r²SCAN relaxation in a fixed cell (48 atoms, 4 k-points, cell with vacuum, 4 steps): 2.1 min on 4 vCPUs (Intel Xeon).", "r²SCAN relaxation in a fixed cell, 5 runs (cell with vacuum): from 16 s (48 atoms, 6 k-points, 4 steps) to 70 s (72 atoms, 6 k-points, 4 steps) on 16 vCPUs, summing to 3.0 min.", "r²SCAN single point, 6 runs: from 9 s (12 atoms, 60 k-points) to 59 s (48 atoms, 4 k-points, cell with vacuum) on 4 vCPUs, summing to 2.9 min.", "r²SCAN single point, 5 runs (cell with vacuum): from 16 s (48 atoms, 4 k-points) to 32 s (60 atoms, 12 k-points) on 16 vCPUs, summing to 2.1 min.", "r²SCAN single point (48 atoms, 6 k-points, cell with vacuum): 3 s on one H100 GPU.", "r²SCAN single point with band energies, 3 runs (cell with vacuum): from 60 s (72 atoms, 6 k-points, bands at 14 k-points) to 97 s (72 atoms, 6 k-points, bands at 17 k-points) on 16 vCPUs (AMD EPYC), summing to 3.7 min.", "r²SCAN single point with band energies, 2 runs (12 atoms, bands at 1 k-point): 7 s (3×3×3 k-mesh) and 10 s (36 k-points) on 4 vCPUs (AMD EPYC).", "HSE06 single point with band energies (12 atoms, 3×3×3 k-mesh, bands at 3 k-points): 17 s on 16 vCPUs (AMD EPYC).", "HSE06 single point, 3 runs (4 k-points, cell with vacuum): from 8.8 min (36 atoms) to 24 min (48 atoms) on 16 vCPUs (AMD EPYC), summing to 51 min.", "Together these used 18 vCPU-hours and 3 s of an H100.", "These runs were for 3 cuts of its faces together."]}}